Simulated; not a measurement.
{"formula": "LaZn3Ga3", "space_group": "P2_1/m", "property": "optical response and colour of a metal", "method": {"name": "r²SCAN", "program": "dft", "known_error": "In our tests on 21 metals, its reflectance near 633 nm missed the measured one by 4 percentage points in the median, but by 19 to 28 in copper, TiN and AuAl₂, and in an earlier test by 38 in VN."}, "notes": ["The spectrum is that of independent particles, without local fields or spin–orbit coupling. The free electrons' damping isn't calculated, but taken as 0.1 eV. The transitions between bands are smeared by 0.1 eV, and their lifetimes, which would smooth peaks and dips, are left out.", "A reflectance is a flat surface's at normal incidence, and the colour is that of its mirror reflection in daylight. They and ε are means over polarisations. The film is free-standing and has that mean ε, and the sunlight is AM1.5G. The sphere is far smaller than the wavelength, and a value for a range is a mean over photon energy.", "r²SCAN misplaces the f levels of La, so the transitions from or to them are unreliable.", "The lowest plasmon is taken as the first energy at which ε₁ rises through zero with an ε₂ under 2, or under 5 if that zero is sharp. The strongest peak of energy loss can lie far higher. Over 8 eV ε₁ often grazes zero, so the plasmon can be many eV wide, and another zero could have counted. Its energy hasn't been tested against measurement."], "values": {"unscreened_plasma_energy_of_free_electrons_eV": 3.93, "least_unscreened_plasma_energy_over_polarisations_eV": 3.15, "polarisation_of_plasmon_and_onset": "in the direction in which the crystal conducts best", "lowest_plasmon_eV": 12.97, "interband_onset_eV": null, "reflectance_percent": {"450 nm": 63, "550 nm": 64, "633 nm": 64, "650 nm": 64}, "permittivity_at_633_nm": {"ε1": -4.1, "ε2": 33}, "interband_ε2": {"0.5 eV": 69, "0.75 eV": 54, "1 eV": 45, "1.25 eV": 41, "1.5 eV": 38, "2 eV": 32, "3 eV": 20, "5 eV": 6.1}, "plasmonic_quality_−ε1/ε2_at_633_nm": 0.12, "colour_CIELAB": {"L*": 84, "a*": 0, "b*": 0, "C*": 0}, "sunlight_absorbed_by_an_opaque_piece_percent": 35, "daylight_through_a_10_nm_film_percent": 14, "width_of_hyperbolic_range_eV": 0.0, "absorption_of_a_small_sphere_in_water_um2_per_um3": {"400 to 700 nm": 10, "700 to 1350 nm": 3.4}, "mean_interband_ε2_from_800_to_2500_nm": 47}, "structure": {"cell": {"a": 7.179, "b": 4.309, "c": 9.156, "beta": 112.34}, "sites": [["La", "2e", 0.137, 0.25, 0.2397], ["Zn", "2e", 0.2422, 0.25, 0.8794], ["Zn", "2e", 0.4562, 0.25, 0.6781], ["Zn", "2e", 0.5566, 0.25, 0.1677], ["Ga", "2e", 0.0412, 0.25, 0.5809], ["Ga", "2e", 0.6379, 0.25, 0.4852], ["Ga", "2e", 0.7174, 0.25, 0.9555]], "relaxed_in": "r²SCAN", "starting_structure": "a calculated one from the Alexandria database"}, "ground_state": {"method": "r²SCAN", "program": "dft", "energy_above_hull_meV_per_atom": 65, "magnetic_order": "none"}, "notes_on_the_results": {"notes": ["The free electrons' plasma energy is 3.93 eV (4.4 at 9° from a, 4.2 along b and 3.1 nearly perpendicular to the ab plane). The plasmon is given for light polarised in the direction in which the crystal conducts best. With the transitions between bands, the lowest plasmon lies at 12.97 eV, where that polarisation's ε₁ rises through zero and ε₂, with the free electrons' part, is 0.42.", "For light polarised in the direction in which the crystal conducts best, the ε₂ of the transitions between bands is already over 1 at 0.3 eV, the lowest energy that is looked at, so no onset is given. A clear window, in which it stays under 1 just above the plasmon, is looked for only where the plasmon lies under 5 eV.", "The absorption of a small sphere of it in water has no strong, clear peak between 0.5 and 5 eV, but rises to 64 μm² per μm³ by 5 eV. The sphere's plasmon needs ε₁ near −3.5 and a small ε₂.", "From 0.58 eV to 1.92 eV, ε₁ is negative for one polarisation and positive for another. But to count as hyperbolic it has to be larger in size than ε₂ in both, and no such range is 0.05 eV wide. Within that stretch it comes nearest at 1.20 eV, where ε is −17 + 46i at 11° from a and 16 + 42i at 12° from c."]}, "run_times": {"this_property": ["r²SCAN single point with independent-particle optics (14 atoms, 240 k-points, 120-point k-mesh for the optics, 189 bands, k·p interpolation between the k-points): 67 s on 16 vCPUs (AMD EPYC)."]}}